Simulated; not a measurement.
{"formula": "K2TeF7", "space_group": "C2/c", "property": "Bader charges", "method": {"name": "r²SCAN, with Bader's analysis of the density", "program": "our DFT code", "known_error": "In our tests on over 100 crystals, our DFT code's and VASP's mean charges of an element differed by 0.01 e in the median, and by about 0.3 e at most, in perchlorates, where our DFT code's match a calculation with all the electrons."}, "notes": ["A Bader charge is not an oxidation state: in a salt it's usually smaller, and in an alloy it also counts how the atoms share the space.", "Our own script averages the atoms' charges, and gives any maximum of the density on a bond between two like atoms of a non-metal or metalloid to those atoms.", "The values leave out spin–orbit coupling.", "The remaining notes are on the crystal's structure and ground state.", "r²SCAN can choose the wrong magnetic order, or give one to a crystal that really has none."], "caution": "The crystal's structure or ground state is in some doubt; see the notes after the results.", "values": {"mean_charges_e": {"K": 0.92, "Te": 3.2, "F": -0.72}, "mean_basin_volumes_Å3": {"K": 19.8, "Te": 10.2, "F": 15.4}}, "structure": {"cell": {"a": 13.642, "b": 6.798, "c": 9.143, "beta": 129.04}, "sites": [["K", "8f", 0.1825, 0.0553, 0.2716], ["Te", "4e", 0, 0.59, 0.25], ["F", "4e", 0, 0.8856, 0.25], ["F", "8f", 0.0837, 0.3496, 0.0186], ["F", "8f", 0.1157, 0.345, 0.3888], ["F", "8f", 0.1588, 0.3399, 0.7924]], "relaxed_in": "r²SCAN", "starting_structure": "a calculated one from the Alexandria database"}, "ground_state": {"method": "r²SCAN", "program": "our DFT code", "energy_above_hull_meV_per_atom": 69, "magnetic_order": "antiferromagnetic"}, "notes_on_the_results": {"notes": ["The basins leave out 4% of the cell, where the density is under 0.001 electrons per bohr³.", "The remaining notes are on the crystal's structure and ground state.", "Where a spin is spread over several atoms, as here, the gap in r²SCAN was typically about half of HSE06's in our tests.", "By the formula's charges, its Te has a partly filled s shell, so in the real crystal those ions may split into two valences, and have no moments. In our tests the lowest forms of BaBiO₃, SrBiO₃ and BiO₂ had two Bi sites and no moments."]}, "run_times": {"this_property": ["Our DFT code, r²SCAN single point with Bader charges (20 atoms, 135 k-points, spin-polarised): 45 s on 16 vCPUs (AMD EPYC)."]}}